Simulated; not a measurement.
{"title": "On β-ZrF₄(100), one Zr atom takes 4 H in exchange for the surface's halide", "sort": "ligand exchange", "process": "A model of a step in thermal atomic layer etching. Materials and reagents are varied systematically, so this pair needn't be a known or workable etch.", "surface": "β-ZrF₄(100). The reacting atom is one of the top Zr atoms, chosen for its low coordination. It starts with 6 F as neighbours, of which 1 F is terminal.", "notation": "Each energy is that of its equation's right side less the left, so it's negative where energy is released. What isn't in square brackets is a gas.", "series": [{"series": "On fluorides and fluorinated surfaces, a metal atom takes 4 H in exchange for the surface's halide", "what_changes": "the surface", "here": "β-ZrF₄(100)"}, {"series": "On surfaces of ZrF₄, a metal atom takes 4 H in exchange for the surface's halide", "what_changes": "the face or the site", "here": "β-ZrF₄(100)"}, {"series": "On β-ZrF₄(100), one Zr atom takes 4 of an anionic ligand in exchange for the surface's halide", "what_changes": "the ligand", "here": "H"}, {"series": "On β-ZrF₄(100), one Zr atom takes one H after another", "what_changes": "their number", "here": 4}, {"series": "On fluorides and fluorinated surfaces, a metal atom takes as many H as its valence", "what_changes": "the surface", "here": "β-ZrF₄(100)"}], "method": {"slab": "The slab was cut from the crystal, at r²SCAN+rVV10's lattice, as a stoichiometric and nonpolar one whose ending the learned potential PET-MAD chose. Both its sides were relaxed in r²SCAN+rVV10 before its lowest atoms were held. For this record DFT relaxed all but the 54 held atoms of the slab's 160 (Zr₃₂F₁₂₈), in a periodic cell of 12.59 by 12.59 Å at 75° (1.54 nm²) that is 32.5 Å high.", "dft": "Plane-wave PAW DFT in our DFT code, with a cutoff of 570 eV (around which the plane waves fade out), the Γ point alone, Gaussian smearing of 0.02 eV and a dipole correction. Each gas is one molecule in a box, at the same cutoff. Structures were converged on r²SCAN+rVV10's own forces, to 0.03 eV/Å unless a doubt says otherwise, by our optimiser, in which a learned potential only chooses the next point. Each energy is then a single point with a search for lower electronic states, magnetic ones included. The values in HSE06-D3(BJ), rev-vdW-DF2, RPBE and ωB97M-V are such single points on r²SCAN+rVV10's structures, and not those methods' own minima or saddles. RPBE has no dispersion term, so can put a state that dispersion binds, as it does a large adsorbed molecule, far too high.", "search": "Each changed surface was searched with the potential PET-MAD-S 1.6, learned from r²SCAN without spin, with D3(BJ) added, in 432 to 528 relaxations from random starts, short hot dynamics, ligands placed anew and hops of anions. Only forms in which every ligand is whole and bonded to the reacting atom, and no other metal atom has moved by over 1.6 Å, were counted. Those counts include a deeper search, from new starts and with more moves of anions, for the surface with 3 H on its Zr atom and 3 F fewer, the surface with 4 H on its Zr atom and 4 F fewer and the surface without its Zr atom and 4 F. For the surface with 4 H on its Zr atom and 4 F fewer, DFT also relaxed a form that was found from another start, or on the matching slab of Hf. The vacancy was also searched without the limit on moves, which gained 0.1 eV at most. More starts were then made from these states' forms and their relatives' (with other ligands, or more or fewer, on this slab or a like one), and most were first relaxed and ranked with a second learned potential. Such a start led DFT to the given form of [the surface with 3 H on its Zr atom and 3 F fewer] and [the surface with 4 H on its Zr atom and 4 F fewer]. This record's counts and times leave out that ranking, and the starts that weren't kept. Molecules' shapes and spins were searched with the learned potential OrbMol-v2. DFT relaxed the lowest one or few of each, and its own lowest is given. A lower form may exist.", "crystal": "The bulk crystal is ZrF₄ in the space group C2/c, relaxed in r²SCAN+rVV10, with a 3×3×4 mesh of k-points."}, "known_errors": ["This sort missed our check against the temperatures at which chlorosilanes and TiCl₄ begin to etch fluoride powders, which tests only an order. Over 17 cases, the energy of an atom's whole removal from one flat face in r²SCAN+rVV10 put 28 of 38 like pairs (74%) in the measured order, where the mark was 75% and chance gives 50%. Those cases rest on seven slabs, and no other ligand or sort of surface was tested.", "A search with twice the effort and another seed led DFT to a form of one of the changed surfaces over 0.1 eV lower in 11 of 46 repeated cases (by up to 1.33 eV). Those repeats were made without any deeper search. On halides, slabs with 1.5 to 2.1 times the atoms changed 12 cases' energies by 0.076 eV on average (2.1% of their mean size), and by at most 0.22. VASP, on the same structures and where it found the same total moments, changed 26 cases' energies by 0.035 eV on average (1.3% of their mean size), and by at most 0.18. A finer k-mesh changed 24 cases' energies by 0.007 eV on average (0.2% of their mean size), and by at most 0.08.", "With two or more ligands on the atom, one search alone can miss a far lower form. ", "Molecules and crystals passed our check of the changes between like cases, against measured or tabulated enthalpies, which include the vibrations that these energies lack. r²SCAN+rVV10's mean errors, with their shares of the enthalpies' mean size, were 0.17 eV (5%) for 19 sublimations of halides, 0.10 eV (9%) for 13 gaseous dimers and adducts, 0.31 eV (33%) for 9 gas reactions that each exchange two to four F for Cl (half of it from InF₃ alone) and 0.33 eV (35%) for 4 reactions that form gaseous acetylacetonates. In the first two groups its values mostly lie above the enthalpies. On r²SCAN+rVV10's structures the four shares were 4, 8, 50 and 52% in HSE06-D3(BJ); 11, 10, 39 and 46% in rev-vdW-DF2; 43, 42, 41 and 53% in RPBE; 4, 5, 35 and 24% in ωB97M-V.", "Energies are electronic ones, extrapolated to no smearing, with no zero-point, thermal or entropy terms and no spin–orbit coupling. They hold for this slab and coverage, and the slab's size wasn't varied for this case.", "These are differences between minima. No barrier was calculated, nor any decomposition of the ligands, and each gas is the one written molecule, though some would condense or form larger ones."], "values": [{"quantity": "energy to take up the last ligand from its acid", "definition": "[the surface with 3 H on its Zr atom and 3 F fewer] + H₂ → [the surface with 4 H on its Zr atom and 4 F fewer] + HF", "eV": {"r²SCAN+rVV10": 2.09, "HSE06-D3(BJ)": 1.8, "rev-vdW-DF2": 1.97, "RPBE": 1.81, "ωB97M-V": 1.95}, "agreement": "The 4 methods with dispersion agree on the sign, and span 0.29 eV, or 14% of r²SCAN+rVV10's value. RPBE, without dispersion, has the same sign as r²SCAN+rVV10."}, {"quantity": "energy for the atom to leave with its ligands", "definition": "[the surface with 4 H on its Zr atom and 4 F fewer] → [the surface without its Zr atom and 4 F] + ZrH₄", "eV": {"r²SCAN+rVV10": 4.37, "HSE06-D3(BJ)": 4.29, "rev-vdW-DF2": 3.86, "RPBE": 2.36, "ωB97M-V": 4.22}, "agreement": "The 4 methods with dispersion agree on the sign, and span 0.51 eV, or 12% of r²SCAN+rVV10's value. RPBE, without dispersion, has the same sign as r²SCAN+rVV10."}, {"quantity": "energy for the atom to leave as its plain halide", "definition": "[the starting surface] → [the surface without its Zr atom and 4 F] + ZrF₄", "eV": {"r²SCAN+rVV10": 3.45, "HSE06-D3(BJ)": 3.1, "rev-vdW-DF2": 2.56, "RPBE": 0.65, "ωB97M-V": 3.49}, "agreement": "The 4 methods with dispersion agree on the sign, and span 0.93 eV, or 27% of r²SCAN+rVV10's value. RPBE, without dispersion, has the same sign as r²SCAN+rVV10."}, {"quantity": "energy of the whole removal from this site", "definition": "[the starting surface] + 4 H₂ → [the surface without its Zr atom and 4 F] + ZrH₄ + 4 HF", "eV": {"r²SCAN+rVV10": 13.14, "HSE06-D3(BJ)": 12.04, "rev-vdW-DF2": 12.12, "RPBE": 9.77, "ωB97M-V": 12.67}, "agreement": "The 4 methods with dispersion agree on the sign, and span 1.10 eV, or 8% of r²SCAN+rVV10's value. RPBE, without dispersion, has the same sign as r²SCAN+rVV10."}, {"quantity": "energy of the whole removal from the bulk crystal", "definition": "[one Zr atom's share of the bulk crystal] + 4 H₂ → ZrH₄ + 4 HF", "eV": {"r²SCAN+rVV10": 12.28, "HSE06-D3(BJ)": 11.23, "rev-vdW-DF2": 11.45, "RPBE": 9.5, "ωB97M-V": 11.8}, "agreement": "The 4 methods with dispersion agree on the sign, and span 1.05 eV, or 9% of r²SCAN+rVV10's value. RPBE, without dispersion, has the same sign as r²SCAN+rVV10."}, {"quantity": "energy to take up the last ligand from another reagent", "definition": "[the surface with 3 H on its Zr atom and 3 F fewer] + SiH₄ → [the surface with 4 H on its Zr atom and 4 F fewer] + SiH₃F", "eV": {"r²SCAN+rVV10": 0.93, "HSE06-D3(BJ)": 0.8, "rev-vdW-DF2": 0.87, "RPBE": 0.84, "ωB97M-V": 0.84}, "agreement": "The 4 methods with dispersion agree on the sign, and span 0.13 eV, or 14% of r²SCAN+rVV10's value. RPBE, without dispersion, has the same sign as r²SCAN+rVV10."}, {"quantity": "energy of the whole removal from this site by that reagent", "definition": "[the starting surface] + 4 SiH₄ → [the surface without its Zr atom and 4 F] + ZrH₄ + 4 SiH₃F", "eV": {"r²SCAN+rVV10": 8.51, "HSE06-D3(BJ)": 8.04, "rev-vdW-DF2": 7.72, "RPBE": 5.88, "ωB97M-V": 8.26}, "agreement": "The 4 methods with dispersion agree on the sign, and span 0.79 eV, or 9% of r²SCAN+rVV10's value. RPBE, without dispersion, has the same sign as r²SCAN+rVV10."}], "notes": ["In the search for the surface with 3 H on its Zr atom and 3 F fewer, the learned potential met a form 3.83 eV below the given one, in which a ligand broke up or bonded to another atom than a metal's, and which DFT didn't calculate. That potential is unreliable where electrons pass to such a metal: it put a hydride on ZrF₄ 2.2 eV lower with its H moved to an F, which in r²SCAN+rVV10 is 2.7 eV higher.", "With 3 H, a form with a ligand on a neighbouring atom may lie lower.", "With 3 H, 1 H lies under the surface, and no way there was calculated. So that state's energy isn't that of binding on top.", "In the search for the surface with 4 H on its Zr atom and 4 F fewer, the learned potential met a form 3.48 eV below the given one, in which a ligand broke up or bonded to another atom than a metal's, and which DFT didn't calculate. That potential is unreliable where electrons pass to such a metal: it put a hydride on ZrF₄ 2.2 eV lower with its H moved to an F, which in r²SCAN+rVV10 is 2.7 eV higher.", "With 4 H, a form with a ligand on a neighbouring atom may lie lower.", "With 4 H, 2 H lie under the surface, and no way there was calculated. So that state's energy isn't that of binding on top."], "states": {"about": "All of these are r²SCAN+rVV10's, unless a key names another method. An atom's number is its place in the cell, and a bonded neighbour is any atom within about 1.3 times the sum of the covalent radii. A slab's gap and edges are those of the whole thin slab at its k-points, surface states and underside included, so they aren't the material's own. Where a molecule has no bound empty level, its LUMO is a state of its box. The dipole is the whole cell's, and is positive where its positive end is on top. Numbers differ from state to state. Positions are those of the reacting atom, its ligands and their bonded neighbours, or of the atoms around a vacancy, with the vacuum along +z.", "each": [{"state": "the starting surface", "formula": "Zr₃₂F₁₂₈", "bonded_neighbours_Å": {"Zr25": "F143 1.87, F133 2.02, F110 2.03, F119 2.04, F124 2.05, F116 2.12"}, "bonds_that_tie_it_to_the_surface_Å": {"Zr25": [2.02, 2.03, 2.04, 2.05, 2.12]}, "bader_charges_e": {"Zr25": 2.88}, "gap_eV": {"r²SCAN+rVV10": 5.56, "HSE06-D3(BJ)": 7.06}, "band_edges_from_the_vacuum_eV": {"r²SCAN+rVV10": {"highest_filled": -10.82, "lowest_empty": -5.26}, "HSE06-D3(BJ)": {"highest_filled": -11.98, "lowest_empty": -4.92}}, "dipole_e_Å": 0.01, "positions_Å": "Zr25 15.18 11.83 17.91; F110 17.09 11.22 18.23; F116 15.98 12.85 16.23; F119 13.26 11.81 17.20; F124 15.23 10.32 16.52; F133 14.82 13.74 18.44; F143 14.66 11.03 19.52"}, {"state": "the surface with 3 H on its Zr atom and 3 F fewer", "formula": "Zr₃₂H₃F₁₂₅", "other_starts_relaxed_by_dft_lie_higher_by_eV": [0.1, 0.28, 0.29, 0.35], "bonded_neighbours_Å": {"Zr25": "F141 1.87, F116 2.12, F123 2.18, F110 2.38, H158 1.90, H159 1.97, H160 2.00"}, "bonds_that_tie_it_to_the_surface_Å": {"Zr25": [2.12, 2.18, 2.38]}, "ligands'_bonds_to_metal_atoms_Å": ["H: H158–Zr23 2.00, H158–Zr25 1.90", "H: H159–Zr24 2.19, H159–Zr25 1.97", "H: H160–Zr24 2.06, H160–Zr25 2.00"], "rise_from_its_starting_place_Å": -0.1, "bader_charges_e": {"Zr25": 2.55, "H158": -0.53, "H159": -0.53, "H160": -0.54, "sum over the ligands": -1.6}, "gap_eV": {"r²SCAN+rVV10": 3.37, "HSE06-D3(BJ)": 4.32}, "dipole_e_Å": -0.01}, {"state": "the surface with 4 H on its Zr atom and 4 F fewer", "formula": "Zr₃₂H₄F₁₂₄", "other_starts_relaxed_by_dft_lie_higher_by_eV": [0.04, 0.25, 0.3, 0.43], "bonded_neighbours_Å": {"Zr25": "H160 1.89, H157 1.89, H159 1.91, H158 1.98, F115 2.00, F118 2.12, F131 2.22"}, "bonds_that_tie_it_to_the_surface_Å": {"Zr25": [2.0, 2.12, 2.22]}, "ligands'_bonds_to_metal_atoms_Å": ["H: H157–Zr25 1.89", "H: H158–Zr21 2.08, H158–Zr25 1.98", "H: H159–Zr21 1.95, H159–Zr25 1.91", "H: H160–Zr25 1.89, H160–Zr28 1.96"], "rise_from_its_starting_place_Å": -0.4, "bader_charges_e": {"Zr25": 2.42, "H157": -0.49, "H158": -0.54, "H159": -0.49, "H160": -0.52, "sum over the ligands": -2.04}, "gap_eV": {"r²SCAN+rVV10": 3.4, "HSE06-D3(BJ)": 4.38}, "band_edges_from_the_vacuum_eV": {"r²SCAN+rVV10": {"highest_filled": -8.48, "lowest_empty": -5.07}, "HSE06-D3(BJ)": {"highest_filled": -9.09, "lowest_empty": -4.71}}, "dipole_e_Å": 0.15, "positions_Å": "Zr21 18.22 9.89 17.79; Zr25 15.45 11.60 17.51; Zr28 15.62 8.74 15.06; F115 15.86 12.85 16.00; F118 13.35 11.35 17.47; F131 14.62 13.53 18.22; H157 16.97 11.76 18.63; H158 16.18 9.90 18.20; H159 17.09 11.04 16.70; H160 15.20 10.32 16.15"}, {"state": "H₂", "formula": "H₂", "bonded_neighbours_Å": {"H1": "H2 0.74"}, "bader_charges_e": {"H1": 0.0, "H2": 0.0}}, {"state": "HF", "formula": "HF", "bonded_neighbours_Å": {"H1": "F2 0.92"}, "bader_charges_e": {"H1": 0.72, "F2": -0.72}}, {"state": "the surface without its Zr atom and 4 F", "formula": "Zr₃₁F₁₂₄", "other_starts_relaxed_by_dft_lie_higher_by_eV": [0.0, 0.06, 0.11, 0.2], "bonded_neighbours_Å": {"F121": "Zr27 1.91", "F129": "Zr24 1.89", "F109": "Zr21 1.89", "Zr24": "F139 1.89, F129 1.89, F114 2.02, F115 2.12, F140 2.15, F120 2.17", "Zr21": "F109 1.89, F137 1.89, F138 2.05, F110 2.08, F112 2.13, F124 2.15", "Zr23": "F144 1.86, F111 2.04, F113 2.07, F116 2.07, F132 2.08, F123 2.09", "Zr26": "F89 2.03, F69 2.04, F120 2.05, F91 2.05, F67 2.09, F131 2.10, F128 2.11", "F116": "Zr23 2.07, Zr7 2.21"}, "gap_eV": {"r²SCAN+rVV10": 5.34, "HSE06-D3(BJ)": 6.87}, "dipole_e_Å": -0.05, "positions_Å": "Zr21 18.72 9.60 18.00; Zr23 11.12 11.19 16.97; Zr24 13.94 15.61 17.89; Zr26 16.74 14.57 15.05; F109 17.22 10.01 19.06; F116 12.07 10.85 15.17; F121 15.20 10.43 16.27; F129 13.27 13.93 18.42"}, {"state": "ZrH₄", "formula": "ZrH₄", "bonded_neighbours_Å": {"Zr1": "H3 1.85, H5 1.85, H2 1.85, H4 1.85"}, "bader_charges_e": {"Zr1": 2.16, "H2": -0.54, "H3": -0.54, "H4": -0.54, "H5": -0.54}, "homo_lumo_gap_eV": {"r²SCAN+rVV10": 4.26, "HSE06-D3(BJ)": 5.3}, "positions_Å": "Zr1 8.04 8.03 7.96; H2 7.31 6.70 6.91; H3 9.29 7.28 9.10; H4 6.71 8.83 8.95; H5 8.86 9.29 6.89"}, {"state": "ZrF₄", "formula": "ZrF₄", "bonded_neighbours_Å": {"Zr1": "F5 1.90, F3 1.90, F2 1.90, F4 1.90"}, "bader_charges_e": {"Zr1": 2.75, "F5": -0.69}}, {"state": "SiH₄", "formula": "SiH₄", "bonded_neighbours_Å": {"Si1": "H2 1.48, H4 1.48, H3 1.48, H5 1.48"}, "bader_charges_e": {"Si1": 2.77, "H5": -0.69}}, {"state": "SiH₃F", "formula": "SiH₃F", "bonded_neighbours_Å": {"Si1": "H3 1.48, H2 1.48, H4 1.48, F5 1.60"}, "bader_charges_e": {"Si1": 2.96, "H4": -0.7, "F5": -0.87}}]}, "run_times": ["r²SCAN+rVV10 relaxation in our DFT code, with the learned potential PET-MAD choosing the steps, 21 runs (155 to 160 atoms): 52 to 495 s each on 16 vCPUs (AMD EPYC, AMD EPYC 9755, Intel Xeon, Intel Xeon 6975P-C).", "r²SCAN+rVV10 single point in our DFT code, with a search for lower electronic states, 21 runs (155 to 160 atoms): 105 to 489 s each on 16 vCPUs (AMD EPYC, AMD EPYC 9755, Intel Xeon).", "search for low forms with the learned potential PET-MAD and D3(BJ), 9 runs (155 to 160 atoms): 1,543 to 4,746 s each on 16 vCPUs (AMD EPYC, Intel Xeon).", "search for low forms with the learned potential PET-MAD and D3(BJ), 3 runs (155 to 160 atoms): 2,904 to 3,748 s each on 32 vCPUs (AMD EPYC).", "rev-vdW-DF2 single point in our DFT code, with a search for lower electronic states, 5 runs (155 to 160 atoms): 51 to 213 s each on 16 vCPUs (AMD EPYC, AMD EPYC 9755).", "RPBE single point in our DFT code, with a search for lower electronic states, 5 runs (155 to 160 atoms): 42 to 109 s each on 16 vCPUs (AMD EPYC, AMD EPYC 9755).", "HSE06-D3(BJ) single point in our DFT code, with a search for lower electronic states, 2 runs (155 to 160 atoms): 21 to 23 s each on one H200.", "ωB97M-V single point in our DFT code, with a search for lower electronic states (160 atoms): 59 s on one H200.", "HSE06-D3(BJ) single point in our DFT code, with a search for lower electronic states, 3 runs (155 to 160 atoms): 21 to 22 s each on one H100.", "ωB97M-V single point in our DFT code, with a search for lower electronic states, 4 runs (155 to 160 atoms): 62 to 67 s each on one H100.", "search for a molecule's low forms with the learned potential OrbMol-v2, 6 runs (2 to 5 atoms): 13 to 16 s each on 8 vCPUs (AMD EPYC, Intel Xeon).", "r²SCAN+rVV10 relaxation of a molecule in our DFT code, with the learned potential OrbMol-v2 choosing the steps, 6 runs (2 to 5 atoms): 10 to 42 s each on 16 vCPUs (AMD EPYC, Intel Xeon).", "r²SCAN+rVV10 single point of a molecule in our DFT code, with a search for lower electronic states, 6 runs (2 to 5 atoms): 32 to 100 s each on 8 vCPUs (AMD EPYC, AMD EPYC 9755).", "rev-vdW-DF2 single point of a molecule in our DFT code, with a search for lower electronic states, 6 runs (2 to 5 atoms): 16 to 53 s each on 8 vCPUs (AMD EPYC, Intel Xeon).", "RPBE single point of a molecule in our DFT code, with a search for lower electronic states, 6 runs (2 to 5 atoms): 8 to 28 s each on 8 vCPUs (AMD EPYC, Intel Xeon).", "HSE06-D3(BJ) single point of a molecule in our DFT code, with a search for lower electronic states, 5 runs (2 to 5 atoms): 19 to 60 s each on 8 vCPUs (AMD EPYC, Intel Xeon).", "ωB97M-V single point of a molecule in our DFT code, with a search for lower electronic states, 5 runs (2 to 5 atoms): 66 to 215 s each on 8 vCPUs (AMD EPYC, AMD EPYC 9755).", "HSE06-D3(BJ) single point of a molecule in our DFT code, with a search for lower electronic states (5 atoms): 12 s on one H200.", "ωB97M-V single point of a molecule in our DFT code, with a search for lower electronic states (5 atoms): 14 s on one H200.", "r²SCAN+rVV10 single point of the bulk crystal in our DFT code, with a search for lower electronic states (30 atoms): 18 s on 16 vCPUs (AMD EPYC).", "rev-vdW-DF2 single point of the bulk crystal in our DFT code, with a search for lower electronic states (30 atoms): 11 s on 16 vCPUs (AMD EPYC).", "RPBE single point of the bulk crystal in our DFT code, with a search for lower electronic states (30 atoms): 10 s on 16 vCPUs (AMD EPYC).", "HSE06-D3(BJ) single point of the bulk crystal in our DFT code, with a search for lower electronic states (30 atoms): 23 s on one H200.", "ωB97M-V single point of the bulk crystal in our DFT code, with a search for lower electronic states (30 atoms): 36 s on one H200."]}